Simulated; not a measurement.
{"formula": "Au8SnSb6", "space_group": "P-1", "property": "electric field gradients and quadrupole couplings", "method": {"name": "r²SCAN", "program": "dft", "known_error": "These runs use's own PAW data, which differ from the ground state's."}, "notes": ["The gradients are for atoms at rest. Vzz is the tensor's principal value of largest size. A coupling is the size of eQVzz/h, for the isotope's tabulated quadrupole moment Q (Stone, IAEA, INDC(NDS)-0833, 2021). A site's number counts its element's sites in the structure's order.", "Spin–orbit coupling is left out, which can move the gradients at and beside Au, Sn and Sb. In our tests it moved some heavy elements' by next to nothing, and Bi's in Bi₂Se₃ by over half."], "caution": "The crystal's structure or ground state is in some doubt; see the notes after the results.", "values": {"sites": {"Au1": {"Vzz_1e21_V_per_m2": 22.8, "asymmetry": 0.47, "Vzz_axis": "at 76° to its shortest bond (to Sb)", "isotope": "197Au", "quadrupole_coupling_size_MHz": 302, "highest_NQR_line_MHz": 157}, "Au2": {"Vzz_1e21_V_per_m2": 13.7, "asymmetry": 0.63, "Vzz_axis": "at 75° to its shortest bond (to Sb)", "isotope": "197Au", "quadrupole_coupling_size_MHz": 182, "highest_NQR_line_MHz": 96.6}, "Au3": {"Vzz_1e21_V_per_m2": 26.1, "asymmetry": 0.26, "Vzz_axis": "at 83° to its shortest bond (to Sb)", "isotope": "197Au", "quadrupole_coupling_size_MHz": 346, "highest_NQR_line_MHz": 175}, "Au4": {"Vzz_1e21_V_per_m2": -10.6, "asymmetry": 0.76, "Vzz_axis": "at 30° to its shortest bond (to Sb)", "isotope": "197Au", "quadrupole_coupling_size_MHz": 141, "highest_NQR_line_MHz": 76.8}, "Sn": {"Vzz_1e21_V_per_m2": -16.9, "asymmetry": 0.7}, "Sb1": {"Vzz_1e21_V_per_m2": 11.0, "asymmetry": 0.61, "isotope": "121Sb", "quadrupole_coupling_size_MHz": 145, "highest_NQR_line_MHz": 40.9}, "Sb2": {"Vzz_1e21_V_per_m2": -5.89, "asymmetry": 0.32, "isotope": "121Sb", "quadrupole_coupling_size_MHz": 77.3, "highest_NQR_line_MHz": 22.7}, "Sb3": {"Vzz_1e21_V_per_m2": -9.51, "asymmetry": 0.73, "isotope": "121Sb", "quadrupole_coupling_size_MHz": 125, "highest_NQR_line_MHz": 34.5}}}, "structure": {"cell": {"a": 4.418, "b": 9.123, "c": 9.572, "alpha": 107.35, "beta": 94.8, "gamma": 93.99}, "sites": [["Au", "2i", 0.0929, 0.707, 0.6911], ["Au", "2i", 0.439, 0.9911, 0.7965], ["Au", "2i", 0.3866, 0.7714, 0.3325], ["Au", "2i", 0.4621, 0.2554, 0.0586], ["Sn", "1a", 0, 0, 0], ["Sb", "2i", 0.0463, 0.6631, 0.0665], ["Sb", "2i", 0.1993, 0.0906, 0.4285], ["Sb", "2i", 0.4244, 0.4781, 0.3432]], "relaxed_in": "r²SCAN", "starting_structure": "a calculated one from the Alexandria database"}, "ground_state": {"method": "r²SCAN", "program": "dft", "energy_above_hull_meV_per_atom": 78, "magnetic_order": "none"}, "notes_on_the_results": {"notes": ["By Löwdin's projections in the DFT code, Au1's d orbitals hold 9.68 electrons, and dxy + dx²−y² − (dxz + dyz)/2 − dz² is −0.11, with z along the axis of Vzz; Au2's d orbitals hold 9.70 electrons, and dxy + dx²−y² − (dxz + dyz)/2 − dz² is −0.04, with z along the axis of Vzz; Au3's d orbitals hold 9.66 electrons, and dxy + dx²−y² − (dxz + dyz)/2 − dz² is −0.16, with z along the axis of Vzz. These counts move charge from anions to cations, so they compare only between sites with like neighbours, and to about 0.03 electron. A positive imbalance makes Vzz more positive, but uneven p orbitals, which aren't counted, often outweigh it.", "The gradient at Au1, Au2, Au3 and Au4 is less sure than the known error says. Those of linear gold(I) were 11 to 38% too small, and those of square-planar gold(III) up to 1.9 mm/s off, most of all where the measured one is near zero.", "At Sn, Sb1, Sb2 and Sb3, a coarser mesh of k-points may change the gradient by up to a quarter, or by 0.04 × 10²¹ V/m² where it is small.", "The remaining notes are on the crystal's structure and ground state.", "The crystal's relaxation moved far from the starting structure.", "Started from a learned potential's guess instead, DFT relaxes the crystal into another form, with space group P-1 and 23.69 Å³ per atom, which is 5 meV per atom lower, and which the energy above the hull doesn't count."]}, "run_times": {"this_property": ["r²SCAN single point with electric field gradients (15 atoms, 576 k-points): 2.4 min on 16 vCPUs (Intel Xeon).", "r²SCAN single point with electric field gradients on a coarser k-mesh as a check (15 atoms, 275 k-points): 57 s on 16 vCPUs (Intel Xeon).", "r²SCAN single point (15 atoms, 275 k-points): 2.9 min on 16 vCPUs (Intel Xeon).", "Together these used 99 vCPU-minutes."]}}